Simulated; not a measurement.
{"material": "amorphous Si₀.₆Hf₀.₄O₂ on monolayer WS₂", "family": "amorphous insulators on monolayer channels", "design": {"channel": "WS2", "host": "Si", "guest": "Hf", "share": 0.4, "nitrogen": 0}, "what": "one cell of amorphous Si₀.₆Hf₀.₄O₂", "formula": "Hf14O70Si21", "method": "Quenched from the melt with the learned potential PET-MAD, which also gave the vibrations, and relaxed with its cell in r²SCAN (our DFT code). The gap with vibrations is from one snapshot, so its difference from the gap at rest is noisy. A gap is at Γ. It passes over one filled level for every 20 anions, and up to as many empty ones that are spread over fewer than ten atoms. The optical permittivity is from r²SCAN in VASP.", "check_against_measurements": {"summary": "This method failed its check, against 20 barriers for holes by photoemission on MoS₂ and WS₂ of one or more layers. A change of insulator was 1.31 eV off (root mean square), where 0.5 was allowed and predicting no change gives 1.28. The values were 1.0 eV off, and the worst, one each of TiO₂ and ZnO, 2.5 eV. Three changes of channel on silica were 0.95 eV off, against 0.57. Six conduction edges by internal photoemission were from 0.4 eV too low to 1.4 eV too high. These figures are from before hydrogen was tethered to the anions in the melt. The channel's gap, which the barrier for electrons subtracts, is unchecked, as are the density, the permittivity and the bonds.", "properties": {}}, "caveats": ["By our own rule, a cell is partly crystallised if its cations' strongest Bragg peak is over half a perfect crystal's. Glassy ones have 0.15 to 0.4 of it, and some lie between.", "The hybrid's gaps of these glasses can miss those of real films by about 2 eV either way. Silica's is 9.9 eV against a measured 8.9 (Afanas'ev and Stesmans, 2000)."], "quench_ps": 13.8, "partly_crystallised": false, "density_g_cm3": 4.25, "optical_permittivity_zz": 2.533, "gap_ev": {"r2scan": 5.332, "hse06": 6.407, "dielectric_dependent_pbe0": 8.57, "dielectric_dependent_pbe0_with_vibrations": 8.195}, "cations": {"Hf": {"anions_around": 5.5, "median_bond_angstrom": 2.037}, "Si": {"anions_around": 4.0, "median_bond_angstrom": 1.619}}, "largest_force_left_ev_angstrom": 0.058, "structure_from_learned_potential": {"lattice_angstrom": [[11.76, 0.0, 0.0], [0.0, 11.76, 0.0], [0.0, 0.0, 11.76]], "sites_fractional": [["O", 0.4371, 0.9106, 0.3815], ["O", 0.6509, 0.9422, 0.2995], ["O", 0.7201, 0.8448, 0.0999], ["O", 0.2075, 0.9551, 0.4603], ["O", 0.2698, 0.9031, 0.9199], ["O", 0.0975, 0.9566, 0.0604], ["O", 0.7962, 0.0082, 0.7315], ["Si", 0.1414, 0.5162, 0.8275], ["Si", 0.0959, 0.0298, 0.4202], ["O", 0.2683, 0.2588, 0.9115], ["Si", 0.4025, 0.6773, 0.6777], ["O", 0.6281, 0.2407, 0.0045], ["O", 0.9103, 0.8727, 0.599], ["Si", 0.18, 0.607, 0.5803], ["Si", 0.631, 0.313, 0.3537], ["O", 0.8882, 0.4162, 0.5652], ["Hf", 0.8079, 0.0917, 0.3696], ["O", 0.833, 0.1039, 0.9693], ["O", 0.1038, 0.7132, 0.5366], ["O", 0.1434, 0.0683, 0.292], ["Hf", 0.8937, 0.4543, 0.1758], ["Hf", 0.1152, 0.2326, 0.2287], ["Si", 0.7908, 0.9404, 0.6141], ["O", 0.9052, 0.6429, 0.7254], ["O", 0.6364, 0.3907, 0.2371], ["O", 0.2523, 0.536, 0.9031], ["Si", 0.8978, 0.5931, 0.8568], ["O", 0.763, 0.0263, 0.512], ["O", 0.4098, 0.6507, 0.0589], ["O", 0.5141, 0.3981, 0.8452], ["Hf", 0.8252, 0.7156, 0.1029], ["O", 0.898, 0.4409, 0.3391], ["O", 0.6077, 0.0434, 0.1098], ["O", 0.3001, 0.9261, 0.1443], ["Si", 0.1568, 0.261, 0.8312], ["O", 0.5097, 0.3094, 0.415], ["Hf", 0.2862, 0.8877, 0.306], ["O", 0.3245, 0.4196, 0.4145], ["O", 0.3188, 0.7194, 0.2618], ["Hf", 0.4118, 0.5163, 0.9568], ["O", 0.0915, 0.1202, 0.5207], ["O", 0.3837, 0.3849, 0.0509], ["O", 0.6867, 0.8504, 0.62], ["Si", 0.4338, 0.683, 0.1905], ["Si", 0.8568, 0.3604, 0.443], ["Hf", 0.1106, 0.6879, 0.2031], ["Hf", 0.2412, 0.0978, 0.5988], ["O", 0.6784, 0.1893, 0.3217], ["O", 0.1304, 0.334, 0.3577], ["O", 0.1641, 0.5489, 0.292], ["Si", 0.6982, 0.9608, 0.169], ["O", 0.1467, 0.496, 0.5114], ["Si", 0.5508, 0.853, 0.3337], ["Si", 0.6367, 0.7419, 0.5538], ["O", 0.9451, 0.8034, 0.1749], ["O", 0.7975, 0.4996, 0.8322], ["O", 0.4248, 0.1566, 0.0351], ["O", 0.9684, 0.5974, 0.1429], ["O", 0.1784, 0.1793, 0.7265], ["O", 0.6081, 0.7649, 0.422], ["O", 0.5206, 0.7888, 0.2142], ["O", 0.12, 0.8367, 0.2841], ["Si", 0.3977, 0.3309, 0.4914], ["Hf", 0.9312, 0.2269, 0.0219], ["O", 0.8548, 0.6893, 0.942], ["O", 0.8935, 0.2309, 0.4128], ["O", 0.7396, 0.2735, 0.8023], ["O", 0.017, 0.3461, 0.1369], ["O", 0.1781, 0.7487, 0.0645], ["O", 0.1377, 0.5995, 0.7142], ["Hf", 0.7839, 0.5144, 0.6498], ["Si", 0.26, 0.8757, 0.7855], ["O", 0.0216, 0.5453, 0.8929], ["O", 0.127, 0.842, 0.7601], ["O", 0.6289, 0.4613, 0.6697], ["O", 0.591, 0.4942, 0.0334], ["O", 0.8224, 0.0123, 0.2071], ["O", 0.7417, 0.5738, 0.1711], ["Si", 0.1918, 0.4524, 0.387], ["O", 0.7175, 0.3705, 0.4454], ["O", 0.8208, 0.3679, 0.0371], ["Si", 0.5546, 0.1235, 0.0112], ["O", 0.2983, 0.9747, 0.7005], ["Si", 0.2132, 0.8836, 0.0441], ["O", 0.7304, 0.642, 0.5593], ["O", 0.9863, 0.1372, 0.156], ["O", 0.4387, 0.5666, 0.7579], ["O", 0.3384, 0.2108, 0.521], ["O", 0.0446, 0.2308, 0.9045], ["Si", 0.6143, 0.5091, 0.1702], ["Hf", 0.0033, 0.9637, 0.1995], ["Si", 0.3326, 0.2584, 0.0324], ["Hf", 0.0156, 0.7667, 0.6657], ["O", 0.2463, 0.2341, 0.1349], ["Hf", 0.6814, 0.375, 0.9233], ["O", 0.5114, 0.574, 0.2342], ["O", 0.5788, 0.0625, 0.8899], ["O", 0.9679, 0.9932, 0.3782], ["O", 0.344, 0.766, 0.7618], ["O", 0.4266, 0.3879, 0.6175], ["Hf", 0.7315, 0.1118, 0.841], ["O", 0.3146, 0.6349, 0.5801], ["Si", 0.5026, 0.4461, 0.7148], ["O", 0.1381, 0.3886, 0.781], ["O", 0.5187, 0.7124, 0.6182]]}, "structure_after_r2scan": {"lattice_angstrom": [[11.911, 0.409, -0.148], [0.409, 11.898, 0.19], [-0.148, 0.19, 11.621]], "sites_fractional": [["O", 0.4327, 0.9101, 0.3589], ["O", 0.6444, 0.927, 0.2967], ["O", 0.7248, 0.8578, 0.0985], ["O", 0.2103, 0.9089, 0.4575], ["O", 0.2367, 0.8972, 0.9078], ["O", 0.075, 0.9514, 0.0576], ["O", 0.7756, 0.9917, 0.7303], ["Si", 0.1379, 0.5272, 0.8297], ["Si", 0.122, 0.0118, 0.4239], ["O", 0.2619, 0.2692, 0.9217], ["Si", 0.3916, 0.6839, 0.6679], ["O", 0.631, 0.2547, 0.0049], ["O", 0.8863, 0.8588, 0.5895], ["Si", 0.175, 0.6024, 0.571], ["Si", 0.6441, 0.3142, 0.3524], ["O", 0.8865, 0.4274, 0.5705], ["Hf", 0.8359, 0.1014, 0.3797], ["O", 0.8444, 0.0915, 0.9784], ["O", 0.085, 0.6998, 0.5182], ["O", 0.1655, 0.0509, 0.2938], ["Hf", 0.8922, 0.4484, 0.173], ["Hf", 0.1228, 0.2212, 0.2389], ["Si", 0.7713, 0.9371, 0.6059], ["O", 0.8998, 0.6478, 0.7239], ["O", 0.6514, 0.3927, 0.2343], ["O", 0.257, 0.5356, 0.8908], ["Si", 0.9006, 0.6061, 0.8616], ["O", 0.7641, 0.0362, 0.5083], ["O", 0.4045, 0.6491, 0.0508], ["O", 0.5018, 0.3929, 0.8469], ["Hf", 0.8184, 0.7171, 0.102], ["O", 0.8934, 0.4367, 0.3393], ["O", 0.6219, 0.0633, 0.1202], ["O", 0.2834, 0.9096, 0.1302], ["Si", 0.1458, 0.2727, 0.8476], ["O", 0.5224, 0.3037, 0.4072], ["Hf", 0.2826, 0.8738, 0.2983], ["O", 0.3354, 0.4197, 0.4088], ["O", 0.3285, 0.7104, 0.2624], ["Hf", 0.4113, 0.5116, 0.9589], ["O", 0.1306, 0.1128, 0.5111], ["O", 0.3773, 0.3885, 0.0614], ["O", 0.6644, 0.8608, 0.5926], ["Si", 0.4351, 0.6805, 0.1818], ["Si", 0.8582, 0.3647, 0.452], ["Hf", 0.0957, 0.6816, 0.1954], ["Hf", 0.2543, 0.129, 0.6191], ["O", 0.7034, 0.1953, 0.3194], ["O", 0.1479, 0.3283, 0.358], ["O", 0.1626, 0.5451, 0.2898], ["Si", 0.703, 0.9647, 0.1793], ["O", 0.1585, 0.4856, 0.5121], ["Si", 0.5444, 0.8449, 0.3155], ["Si", 0.6158, 0.7471, 0.5463], ["O", 0.9396, 0.7933, 0.1784], ["O", 0.8207, 0.5012, 0.8458], ["O", 0.4338, 0.1688, 0.0391], ["O", 0.9598, 0.5895, 0.1376], ["O", 0.1704, 0.2057, 0.7327], ["O", 0.5946, 0.7492, 0.4092], ["O", 0.518, 0.784, 0.1946], ["O", 0.1164, 0.8252, 0.2741], ["Si", 0.4192, 0.3369, 0.4904], ["Hf", 0.929, 0.2162, 0.0335], ["O", 0.8427, 0.7013, 0.9384], ["O", 0.9069, 0.2356, 0.4388], ["O", 0.7549, 0.2631, 0.8093], ["O", 0.0168, 0.3347, 0.144], ["O", 0.1609, 0.7418, 0.0567], ["O", 0.131, 0.6001, 0.7057], ["Hf", 0.7889, 0.5224, 0.6644], ["Si", 0.2416, 0.8782, 0.7719], ["O", 0.0311, 0.5806, 0.9], ["O", 0.1156, 0.8497, 0.7276], ["O", 0.6469, 0.4608, 0.7223], ["O", 0.5913, 0.4933, 0.0249], ["O", 0.8248, 0.0024, 0.2287], ["O", 0.7395, 0.5746, 0.16], ["Si", 0.2005, 0.4464, 0.3846], ["O", 0.7199, 0.3701, 0.4515], ["O", 0.8205, 0.3597, 0.0392], ["Si", 0.5647, 0.1411, 0.0157], ["O", 0.2867, 0.9851, 0.7027], ["Si", 0.1914, 0.8748, 0.0359], ["O", 0.7038, 0.6404, 0.5773], ["O", 0.9823, 0.1331, 0.1823], ["O", 0.4449, 0.5755, 0.7498], ["O", 0.3621, 0.2276, 0.5435], ["O", 0.0451, 0.2253, 0.9204], ["Si", 0.62, 0.5093, 0.162], ["Hf", 0.9991, 0.9505, 0.2058], ["Si", 0.3321, 0.2647, 0.0428], ["Hf", 0.0084, 0.7613, 0.6506], ["O", 0.2498, 0.231, 0.1441], ["Hf", 0.6867, 0.3773, 0.9114], ["O", 0.5179, 0.5711, 0.2282], ["O", 0.5894, 0.0774, 0.8964], ["O", 0.9896, 0.9951, 0.389], ["O", 0.3287, 0.769, 0.7519], ["O", 0.4636, 0.4047, 0.6037], ["Hf", 0.7416, 0.103, 0.8463], ["O", 0.3041, 0.6365, 0.5747], ["Si", 0.5114, 0.4532, 0.7202], ["O", 0.1101, 0.401, 0.8032], ["O", 0.4961, 0.7337, 0.6061]]}, "run_times": ["r²SCAN and HSE06 on the channel in our DFT code, 2 runs (3 to 12 atoms): 22 to 28 s each on 16 vCPUs (AMD EPYC, Intel Xeon).", "melt, quench and vibrations of the glass with PET-MAD, 6 runs (105 atoms): 2,410 to 2,754 s each on 4 vCPUs (AMD EPYC).", "r²SCAN relaxation of the glass in our DFT code, 6 runs (105 atoms): 123 to 707 s each on 16 vCPUs (AMD EPYC, Intel Xeon).", "levels of the glass in our DFT code, once with HSE06 and twice with dielectric-dependent PBE0, 6 runs (105 atoms): 325 to 522 s each on 16 vCPUs (AMD EPYC).", "melt and quench of the film with PET-MAD, 16 runs (132 atoms): 745 to 2,670 s each on 4 vCPUs (AMD EPYC, Intel Xeon).", "relaxation of the sheet on the film with PET-MAD and D3, 16 runs (168 atoms): 366 to 956 s each on 4 vCPUs (AMD EPYC, Intel Xeon).", "r²SCAN+rVV10 relaxation of the stack in our DFT code, 16 runs (168 atoms): 78 to 329 s each on 16 vCPUs (AMD EPYC, Intel Xeon)."]}